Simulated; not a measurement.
{"formula": "BiAuS2", "space_group": "Cm", "property": "refractive index and optical absorption", "method": {"name": "r²SCAN with spin–orbit coupling, by independent particles, with the shift that would give HSE06's gap without the coupling, and without excitons, local fields or phonons", "program": "dft", "known_error": "In our tests it missed 15 measured gaps of compounds of Tl, Pb or Bi by 0.4 eV on average, mostly too low, and eight refractive indices were 4% too high."}, "notes": ["Each transition is smeared by 0.1 eV, which limits how well an onset is placed.", "The remaining notes are on the crystal's structure and ground state.", "Without spin–orbit coupling, the gap in r²SCAN+rVV10 of a compound of Pb, Bi or Po can be far wider than the real one, as it is in PbTe and Bi₂Te₃.", "With spin–orbit coupling a gap in r²SCAN+rVV10 is usually too narrow, so it needn't be nearer the real one than the gap without."], "caution": "The crystal's structure or ground state is in some doubt; see the notes after the results.", "structure": {"cell": {"a": 12.49, "b": 7.554, "c": 4.172, "beta": 98.77}, "sites": [["Bi", "2a", 0, 0, 0], ["Bi", "2a", 0.4176, 0, 0.0105], ["Au", "4b", 0.162, 0.2574, 0.3761], ["S", "2a", 0.1739, 0, 0.6976], ["S", "2a", 0.6329, 0, 0.0329], ["S", "4b", 0.3971, 0.2639, 0.596]], "relaxed_in": "r²SCAN+rVV10", "starting_structure": "a calculated one from the Alexandria database"}, "values": {"refractive_index_at_long_wavelengths": 3.49, "electronic_permittivity": 12.2, "refractive_index_at_589_nm": 4.23, "refractive_index_at_589_nm_by_polarisation": {"at 39° from a": 3.65, "along b": 4.44, "at 48° from c": 4.54}, "birefringence_at_long_wavelengths": 0.583, "birefringence_at_589_nm": 0.885, "abbe_number": null, "onset_of_direct_absorption_at_1_per_μm_eV": 1.31, "onset_above_band_gap_eV": 0.23, "onset_of_direct_absorption_at_10_per_μm_eV": 1.71, "direct_absorption_at_589_nm_per_μm": 24, "efficiency_of_an_ideal_solar_cell_0.5_μm_thick_by_direct_absorption_percent": 26.2}, "ground_state": {"method": "r²SCAN+rVV10", "program": "dft", "energy_above_hull_meV_per_atom": 69, "magnetic_order": "none"}, "notes_on_the_results": {"notes": ["Every transition is moved up by 0.39 eV, which without the coupling would make the least direct gap 1.72 eV, as in HSE06. The coupling narrows r²SCAN's least direct gap by 0.50 eV, to 0.84 eV, which the shift makes 1.22 eV. It narrows r²SCAN's band gap by 0.47 eV, and the same change turns the 1.56 eV in HSE06 into 1.08 eV.", "Some polarisation reaches 1 per μm at 1.25 eV, and at 1.37 eV all of them do, a spread of 0.11 eV. The first polarisation lies nearly perpendicular to the bc plane and the last at 6° from c, 89° apart.", "Up to 8 eV, the mean ε₂, smoothed by 0.1 eV, has a peak of 13 at 3.4 eV.", "Light of 589 nm lies above the direct gap, so the index there is the real part of a complex one, which we haven't tested and which can change fast with the wavelength. The mean index doesn't rise from 656 nm to 486, where it is 4.21 and 3.79, so it has no Abbe number.", "Sunlight (AM1.5G) offers 44.5 mA/cm² above the band gap of 1.08 eV, of which a film 500 nm thick on a mirror, with no reflection at its front, absorbs 36.3 by direct transitions. With only the radiative loss of a perfect absorber with that gap, a film's efficiency would be 26.2%.", "Without the coupling, by the same functional and shift, absorption would reach 1 per μm at 1.75 eV, which is 0.19 eV above its band gap of 1.56 eV; the spread between polarisations would be 0.16 eV; at 589 nm the absorption would be 8.1 per μm and the index 4.21; a film's efficiency would be 24.0%.", "The remaining notes are on the crystal's structure and ground state.", "Another structure of this formula, one built by analogy with a form of AgBiS₂, in space group P3_221, lies 13 meV per atom below the crystal."]}, "run_times": {"this_property": ["r²SCAN single point, 2 runs (8 atoms): 9 s (48 k-points) and 18 s (210 k-points) on 4 vCPUs (AMD EPYC).", "r²SCAN single point with band energies, 4 runs (8 atoms, 48 k-points): from 13 s (bands at 30 k-points) to 21 s (bands at 105 k-points) on 4 vCPUs (AMD EPYC), summing to 65 s.", "HSE06 single point with band energies (8 atoms, 105 k-points, bands at 12 k-points): 39 s on 16 vCPUs (AMD EPYC).", "r²SCAN+SOC single point with band energies (8 atoms, 48 k-points, with a search for the band edges over many further k-points): 15 s on 16 vCPUs (AMD EPYC).", "r²SCAN+SOC single point with independent-particle optics (8 atoms, 300 k-points, 2,400-point k-mesh for the optics, 166 bands): 8.4 min on 16 vCPUs (AMD EPYC).", "r²SCAN single point with independent-particle optics (8 atoms, 300 k-points, 2,400-point k-mesh for the optics, 83 bands): 1.8 min on 16 vCPUs (AMD EPYC).", "r²SCAN single point with independent-particle optics (8 atoms, 96 k-points, 24-point k-mesh for the optics, 83 bands, k·p interpolation between the k-points): 30 s on 4 vCPUs (AMD EPYC).", "Together these used 3.1 vCPU-hours."]}}